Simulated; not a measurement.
{"formula": "RbNa(BF4)2", "space_group": "R-3m", "property": "electric field gradients and quadrupole couplings", "method": {"name": "r²SCAN", "program": "dft", "known_error": "In our tests on 74 crystals, 83 quadrupole couplings of various elements lay typically 10% from the measured ones, and within 25% four times in five, though small ones can be far off."}, "notes": ["The gradients are for atoms at rest. Vzz is the tensor's principal value of largest size. A coupling is the size of eQVzz/h, for the isotope's tabulated quadrupole moment Q (Stone, IAEA, INDC(NDS)-0833, 2021). A site's number counts its element's sites in the structure's order.", "The remaining notes are on the crystal's structure and ground state.", "The gap of a halide in r²SCAN is typically 25 to 35% too narrow, by our tests."], "structure": {"cell": {"a": 5.295, "c": 18.954}, "sites": [["Rb", "3a", 0, 0, 0], ["Na", "3b", 0, 0, 0.5], ["B", "6c", 0, 0, 0.2272], ["F", "6c", 0, 0, 0.1537], ["F", "18h", 0.1443, 0.8557, 0.2521]], "relaxed_in": "r²SCAN", "starting_structure": "a calculated one, made by putting other elements into a structure from the Materials Project or the Crystallography Open Database and relaxing it with the learned potential PET-OMat"}, "values": {"sites": {"Rb": {"Vzz_1e21_V_per_m2": -1.63, "asymmetry": 0.0, "isotope": "87Rb", "quadrupole_coupling_size_MHz": 5.27, "highest_NQR_line_MHz": 2.63}, "Na": {"Vzz_1e21_V_per_m2": -0.7, "asymmetry": 0.0, "isotope": "23Na", "quadrupole_coupling_size_MHz": 1.76, "highest_NQR_line_MHz": 0.879}, "B": {"Vzz_1e21_V_per_m2": -0.084, "asymmetry": 0.0, "Vzz_axis": "along c (towards a neighbouring F)", "isotope": "11B", "quadrupole_coupling_size_MHz": 0.082, "highest_NQR_line_MHz": 0.041}, "F1": {"Vzz_1e21_V_per_m2": 14.4, "asymmetry": 0.0}, "F2": {"Vzz_1e21_V_per_m2": 14.1, "asymmetry": 0.06}}}, "ground_state": {"method": "r²SCAN", "program": "dft", "energy_above_hull_meV_per_atom": 0, "magnetic_order": "none"}, "notes_on_the_results": {"notes": ["By Löwdin's projections, B's p orbital along the axis of Vzz holds 0.52 electrons, and the two across it 0.52 each on average. These counts move charge from anions to cations, so they compare only between sites with like neighbours, and to about 0.03 electron. In our tests an imbalance of under 0.2 electron followed the gradient poorly."]}, "run_times": {"this_property": ["r²SCAN single point with electric field gradients (12 atoms, 245 k-points): 9 s on 4 vCPUs (Intel Xeon).", "r²SCAN single point (12 atoms, 245 k-points): 12 s on 4 vCPUs (Intel Xeon).", "Together these used 84 vCPU-seconds."]}}